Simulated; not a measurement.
{"material": "amorphous Y₁O₁.₂₉N₀.₁₄ on monolayer WS₂", "family": "amorphous insulators on monolayer channels", "design": {"channel": "WS2", "host": "Y", "guest": "Y", "share": 0.4, "nitrogen": 0.1}, "what": "one periodic stack of partly crystallised Y₁O₁.₂₉N₀.₁₄ and monolayer WS₂, with two interfaces", "formula": "W12Y45H8N7O61S24", "method": "A stack is periodic, with one perfect trigonal prismatic sheet of 12 formula units between the two faces of a film of the insulator. The film was melted and quenched alone by the learned potential PET-MAD, with every mass set to 25 u, and four hydrogens on each face, which extra anions balance (two H₂O in an oxide). Restraints kept it within 21 Å, the anions apart, and each hydrogen on an anion near its face. That potential, with D3's dispersion, laid the sheet on the film and set the stack's height. Then r²SCAN+rVV10 relaxed its atoms for up to about eight steps at Γ, and r²SCAN at one other k-point lined up the sheet and the film's middle by the potentials at their atoms. The insulator's edges are medians over 6 cells of the glass alone, which PET-MAD quenched and r²SCAN relaxed. They are from PBE0 with 1/ε∞ of exact exchange, in one snapshot of PET-MAD's zero-point and 300 K vibrations. The sheet is cut from the 2H crystal, as r²SCAN+rVV10 relaxes that. Its edges are the free sheet's in HSE06, each moved as spin–orbit coupling moves r²SCAN's. The code is our DFT code, but for the crystal, the spin–orbit shifts and the glass's ε∞, which are VASP's.", "check_against_measurements": {"summary": "This method failed its check, against 20 barriers for holes by photoemission on MoS₂ and WS₂ of one or more layers. A change of insulator was 1.31 eV off (root mean square), where 0.5 was allowed and predicting no change gives 1.28. The values were 1.0 eV off, and the worst, one each of TiO₂ and ZnO, 2.5 eV. Three changes of channel on silica were 0.95 eV off, against 0.57. Six conduction edges by internal photoemission were from 0.4 eV too low to 1.4 eV too high. These figures are from before hydrogen was tethered to the anions in the melt. The channel's gap, which the barrier for electrons subtracts, is unchecked, as are the density, the permittivity and the bonds.", "properties": {}}, "caveats": ["The barriers rest on the dipoles of the film's faces, which the potential and the assumed amount of hydrogen set, and the standard errors leave that out. The potential feels no long-range field, and nothing keeps a film unpolarised. So a stack's barriers are for the film's middle, between faces whose own can differ by 2 eV. An insulator that is grown on a sheet may meet it quite differently, and its screening of the sheet's gap isn't included.", "A stack has a gap if r²SCAN gives it over 0.3 eV at its one k-point. The others are averaged in, and the mean is unsound if they are the majority.", "By our own rule, a cell is partly crystallised if its cations' strongest Bragg peak is over half a perfect crystal's. Glassy ones have 0.15 to 0.4 of it, and some lie between.", "The hybrid's gaps of these glasses can miss those of real films by about 2 eV either way. Silica's is 9.9 eV against a measured 8.9 (Afanas'ev and Stesmans, 2000).", "The quick quench leaves defects in some films, such as molecules of water, or silicon with under four anions."], "against_photoemission": "This very pair wasn't compared. In the check's Y₂O₃ on monolayer WS₂, the barrier for holes is 1.40 eV below one group's measured value. Nitrogen moves the valence edge, and this design may miss by another amount.", "this_stack": {"electron_barrier_ev": null, "hole_barrier_ev": null, "r2scan_gap_at_one_k_point_ev": 0.06}, "mean_of_all_stacks": {"electron_barrier_ev": null, "hole_barrier_ev": null, "percent_with_a_gap": 37.5}, "partly_crystallised": true, "strongest_bragg_peak_of_the_cations": 0.593, "closest_pair_across_without_hydrogen": {"atoms": "S–O", "angstrom": 2.67}, "hydrogens_on_no_anion": 0, "oxygens_with_two_or_more_hydrogens": 0, "quench_ps": 14.7, "structure_from_learned_potential": {"lattice_angstrom": [[10.97, 0.0, 0.0], [-5.485, 9.5, 0.0], [0.0, 0.0, 24.761]], "sites_fractional": [["W", 0.1439, 0.6616, 0.0436], ["S", 0.8121, 0.3277, 0.9799], ["S", 0.8101, 0.3296, 0.1066], ["W", 0.3117, 0.9958, 0.0425], ["S", 0.9791, 0.6624, 0.9792], ["S", 0.9765, 0.6609, 0.105], ["W", 0.1457, 0.1621, 0.0428], ["S", 0.8114, 0.8288, 0.9794], ["S", 0.8123, 0.829, 0.1045], ["W", 0.3111, 0.4951, 0.0434], ["S", 0.9781, 0.162, 0.9809], ["S", 0.9785, 0.1606, 0.1064], ["W", 0.479, 0.8292, 0.0434], ["S", 0.1399, 0.493, 0.9824], ["S", 0.145, 0.4958, 0.107], ["W", 0.4779, 0.329, 0.0428], ["S", 0.1454, 0.9957, 0.9787], ["S", 0.1453, 0.9951, 0.1053], ["W", 0.6442, 0.662, 0.0423], ["S", 0.3113, 0.3294, 0.9797], ["S", 0.3116, 0.3287, 0.1062], ["W", 0.8106, 0.9954, 0.0431], ["S", 0.4783, 0.663, 0.9799], ["S", 0.478, 0.6619, 0.1061], ["W", 0.6449, 0.162, 0.043], ["S", 0.3114, 0.8264, 0.9805], ["S", 0.3109, 0.8298, 0.1061], ["W", 0.8114, 0.4946, 0.0421], ["S", 0.4787, 0.1625, 0.9796], ["S", 0.4774, 0.1621, 0.1056], ["W", 0.9792, 0.829, 0.042], ["S", 0.6449, 0.4955, 0.9794], ["S", 0.6461, 0.4966, 0.1056], ["W", 0.9762, 0.3272, 0.0445], ["S", 0.6447, 0.9952, 0.9796], ["S", 0.6448, 0.9961, 0.1065], ["O", 0.9571, 0.6652, 0.7518], ["Y", 0.0532, 0.7664, 0.8307], ["O", 0.7184, 0.0953, 0.2556], ["Y", 0.7704, 0.9168, 0.5173], ["O", 0.5209, 0.9935, 0.344], ["Y", 0.0491, 0.5796, 0.5783], ["Y", 0.0812, 0.4389, 0.8298], ["O", 0.0618, 0.053, 0.3487], ["O", 0.4771, 0.7929, 0.6403], ["O", 0.9371, 0.3534, 0.7574], ["Y", 0.9439, 0.1598, 0.3135], ["O", 0.9084, 0.0034, 0.5881], ["O", 0.8297, 0.1406, 0.4814], ["O", 0.2465, 0.6475, 0.7813], ["O", 0.5805, 0.6725, 0.2374], ["O", 0.7046, 0.3897, 0.7067], ["O", 0.3963, 0.2348, 0.7346], ["Y", 0.7354, 0.7804, 0.7994], ["Y", 0.7858, 0.6234, 0.6892], ["O", 0.963, 0.5407, 0.8507], ["Y", 0.006, 0.4003, 0.4463], ["O", 0.0485, 0.7874, 0.3213], ["O", 0.6126, 0.1927, 0.6121], ["Y", 0.8517, 0.9802, 0.6743], ["O", 0.9635, 0.7259, 0.5377], ["O", 0.6157, 0.7058, 0.3534], ["Y", 0.7278, 0.2273, 0.534], ["Y", 0.7731, 0.12, 0.7823], ["Y", 0.2754, 0.8549, 0.3432], ["Y", 0.4119, 0.0762, 0.7893], ["Y", 0.8057, 0.7048, 0.2087], ["O", 0.6401, 0.6971, 0.5467], ["Y", 0.5868, 0.5239, 0.309], ["Y", 0.4056, 0.7432, 0.8508], ["Y", 0.3423, 0.0654, 0.4808], ["Y", 0.2683, 0.5272, 0.3563], ["O", 0.3547, 0.2274, 0.8457], ["O", 0.5753, 0.1686, 0.463], ["O", 0.2722, 0.5278, 0.8814], ["O", 0.0834, 0.1957, 0.6669], ["O", 0.1844, 0.3145, 0.7872], ["O", 0.0865, 0.5181, 0.6659], ["N", 0.8801, 0.8723, 0.4507], ["O", 0.3857, 0.9348, 0.5377], ["Y", 0.0588, 0.1056, 0.4429], ["Y", 0.175, 0.0741, 0.7037], ["Y", 0.4135, 0.9524, 0.6233], ["Y", 0.2935, 0.2155, 0.3402], ["O", 0.9109, 0.0168, 0.7665], ["O", 0.2971, 0.4266, 0.576], ["O", 0.7739, 0.2945, 0.359], ["O", 0.3057, 0.8904, 0.8565], ["Y", 0.5942, 0.8509, 0.2992], ["O", 0.7545, 0.105, 0.695], ["O", 0.3674, 0.5565, 0.437], ["O", 0.0212, 0.8082, 0.1998], ["Y", 0.3345, 0.3769, 0.4916], ["N", 0.1769, 0.1055, 0.5251], ["O", 0.3876, 0.5255, 0.7045], ["Y", 0.3438, 0.7624, 0.4801], ["Y", 0.6024, 0.6723, 0.4411], ["Y", 0.7832, 0.4336, 0.7917], ["Y", 0.5885, 0.1813, 0.3025], ["O", 0.3723, 0.9106, 0.7216], ["N", 0.2474, 0.8725, 0.431], ["N", 0.1191, 0.5967, 0.4938], ["O", 0.3029, 0.0853, 0.636], ["Y", 0.0766, 0.2322, 0.5731], ["Y", 0.5094, 0.2894, 0.6562], ["Y", 0.6623, 0.0463, 0.4165], ["O", 0.0877, 0.5711, 0.3768], ["N", 0.5779, 0.8537, 0.4636], ["Y", 0.8685, 0.8333, 0.3595], ["Y", 0.4744, 0.6023, 0.6129], ["O", 0.8148, 0.4302, 0.493], ["Y", 0.4287, 0.4269, 0.785], ["O", 0.9291, 0.8585, 0.852], ["O", 0.8534, 0.5334, 0.6198], ["O", 0.0785, 0.3065, 0.3743], ["N", 0.1042, 0.1853, 0.2429], ["O", 0.5992, 0.5032, 0.627], ["O", 0.7762, 0.9921, 0.3551], ["Y", 0.8375, 0.3256, 0.6649], ["O", 0.9404, 0.2007, 0.857], ["O", 0.5288, 0.3175, 0.3451], ["O", 0.1812, 0.7875, 0.6216], ["O", 0.1099, 0.3038, 0.4864], ["O", 0.503, 0.6427, 0.8117], ["Y", 0.7385, 0.5637, 0.5493], ["Y", 0.9139, 0.5517, 0.3251], ["O", 0.1697, 0.9799, 0.7837], ["Y", 0.6608, 0.3782, 0.4222], ["O", 0.3001, 0.2159, 0.4262], ["O", 0.6931, 0.7701, 0.709], ["Y", 0.4765, 0.7619, 0.7271], ["O", 0.9272, 0.3193, 0.5833], ["O", 0.6365, 0.2072, 0.807], ["Y", 0.0184, 0.7118, 0.4518], ["O", 0.7542, 0.5219, 0.2594], ["O", 0.3561, 0.4216, 0.3085], ["O", 0.9915, 0.876, 0.6698], ["O", 0.8513, 0.8683, 0.2682], ["O", 0.5993, 0.9038, 0.8025], ["O", 0.6746, 0.5536, 0.7825], ["O", 0.3616, 0.7238, 0.3112], ["O", 0.568, 0.4637, 0.4818], ["Y", 0.0855, 0.9218, 0.5845], ["Y", 0.1489, 0.7198, 0.7061], ["Y", 0.0928, 0.9575, 0.2598], ["N", 0.7948, 0.5945, 0.384], ["Y", 0.0723, 0.0892, 0.8287], ["O", 0.3232, 0.0557, 0.2939], ["Y", 0.1586, 0.3946, 0.7082], ["H", 0.071, 0.1768, 0.2038], ["H", 0.7318, 0.1004, 0.217], ["H", 0.4922, 0.6221, 0.2185], ["H", 0.1935, 0.2823, 0.244], ["H", 0.9033, 0.1839, 0.8933], ["H", 0.2911, 0.4876, 0.9125], ["H", 0.3187, 0.9283, 0.8927], ["H", 0.3877, 0.2433, 0.8825]]}, "structure_after_r2scan": {"lattice_angstrom": [[10.97, 0.0, 0.0], [-5.485, 9.5, 0.0], [0.0, 0.0, 24.761]], "sites_fractional": [["W", 0.0877, 0.6755, 0.0453], ["S", 0.755, 0.3407, 0.9809], ["S", 0.7547, 0.3445, 0.1084], ["W", 0.2538, 0.0099, 0.0455], ["S", 0.9228, 0.6763, 0.9805], ["S", 0.9184, 0.6732, 0.1056], ["W", 0.0896, 0.1758, 0.0449], ["S", 0.7545, 0.8436, 0.9816], ["S", 0.7569, 0.8422, 0.1083], ["W", 0.256, 0.5105, 0.0454], ["S", 0.9202, 0.1759, 0.9835], ["S", 0.9223, 0.1764, 0.1086], ["W", 0.4223, 0.8437, 0.0464], ["S", 0.0881, 0.509, 0.9826], ["S", 0.0888, 0.5101, 0.109], ["W", 0.4213, 0.3431, 0.0452], ["S", 0.0899, 0.011, 0.9805], ["S", 0.0877, 0.0092, 0.108], ["W", 0.5887, 0.6764, 0.0453], ["S", 0.2554, 0.3431, 0.9822], ["S", 0.2552, 0.3428, 0.1085], ["W", 0.7532, 0.0087, 0.0459], ["S", 0.4238, 0.6795, 0.9829], ["S", 0.4225, 0.6762, 0.1092], ["W", 0.5896, 0.1765, 0.0454], ["S", 0.2551, 0.8429, 0.9831], ["S", 0.2531, 0.8429, 0.1091], ["W", 0.7537, 0.5075, 0.043], ["S", 0.4224, 0.176, 0.9824], ["S", 0.4216, 0.1764, 0.1086], ["W", 0.9237, 0.8443, 0.0438], ["S", 0.5865, 0.5094, 0.9809], ["S", 0.5901, 0.5094, 0.108], ["W", 0.9209, 0.344, 0.0457], ["S", 0.5879, 0.0088, 0.9823], ["S", 0.5883, 0.0105, 0.1096], ["O", 0.9717, 0.6545, 0.7508], ["Y", 0.0645, 0.7582, 0.8281], ["O", 0.7393, 0.092, 0.2564], ["Y", 0.7879, 0.9147, 0.5176], ["O", 0.5392, 0.9912, 0.3436], ["Y", 0.0651, 0.5734, 0.5779], ["Y", 0.0878, 0.4266, 0.828], ["O", 0.0826, 0.0497, 0.3484], ["O", 0.4908, 0.7883, 0.6356], ["O", 0.9446, 0.3414, 0.7564], ["Y", 0.9614, 0.1552, 0.3136], ["O", 0.9287, 0.9989, 0.588], ["O", 0.8497, 0.1381, 0.4809], ["O", 0.2613, 0.6322, 0.7768], ["O", 0.5981, 0.6759, 0.2374], ["O", 0.7184, 0.3802, 0.7059], ["O", 0.4109, 0.2282, 0.7344], ["Y", 0.742, 0.7668, 0.8008], ["Y", 0.8006, 0.6171, 0.6888], ["O", 0.973, 0.5328, 0.8498], ["Y", 0.0247, 0.3948, 0.4463], ["O", 0.0675, 0.7844, 0.3172], ["O", 0.629, 0.1898, 0.6107], ["Y", 0.8691, 0.974, 0.674], ["O", 0.9793, 0.7193, 0.5364], ["O", 0.6384, 0.7046, 0.3535], ["Y", 0.7456, 0.2229, 0.5331], ["Y", 0.783, 0.1084, 0.7805], ["Y", 0.2928, 0.8507, 0.3423], ["Y", 0.4236, 0.0688, 0.7882], ["Y", 0.8231, 0.7179, 0.2102], ["O", 0.6598, 0.6932, 0.5461], ["Y", 0.607, 0.5235, 0.3088], ["Y", 0.4111, 0.7274, 0.8446], ["Y", 0.3608, 0.062, 0.4788], ["Y", 0.2867, 0.5253, 0.3568], ["O", 0.3662, 0.2176, 0.8453], ["O", 0.5955, 0.1674, 0.4621], ["O", 0.2604, 0.5299, 0.8875], ["O", 0.1005, 0.1931, 0.6677], ["O", 0.2003, 0.3124, 0.788], ["O", 0.1036, 0.513, 0.6655], ["N", 0.8952, 0.8706, 0.4505], ["O", 0.404, 0.9343, 0.5361], ["Y", 0.0781, 0.104, 0.4424], ["Y", 0.1911, 0.0687, 0.702], ["Y", 0.4298, 0.9512, 0.6209], ["Y", 0.3136, 0.2166, 0.3399], ["O", 0.9229, 0.01, 0.7656], ["O", 0.3184, 0.4183, 0.5765], ["O", 0.7935, 0.2941, 0.3567], ["O", 0.316, 0.8774, 0.8553], ["Y", 0.6137, 0.8506, 0.3008], ["O", 0.7627, 0.0919, 0.6939], ["O", 0.3873, 0.554, 0.4369], ["O", 0.0401, 0.8284, 0.1933], ["Y", 0.3542, 0.3739, 0.4907], ["N", 0.193, 0.0983, 0.5231], ["O", 0.4102, 0.5264, 0.706], ["Y", 0.3625, 0.7598, 0.4798], ["Y", 0.6226, 0.6695, 0.4416], ["Y", 0.7938, 0.4237, 0.7905], ["Y", 0.6049, 0.1768, 0.3017], ["O", 0.3868, 0.905, 0.7205], ["N", 0.2646, 0.8676, 0.43], ["N", 0.1418, 0.5929, 0.4937], ["O", 0.3193, 0.0804, 0.6353], ["Y", 0.0955, 0.2281, 0.573], ["Y", 0.5252, 0.2845, 0.6556], ["Y", 0.6811, 0.0451, 0.4164], ["O", 0.1051, 0.5689, 0.3766], ["N", 0.5965, 0.8522, 0.4634], ["Y", 0.8894, 0.8303, 0.3595], ["Y", 0.4945, 0.5975, 0.6113], ["O", 0.8367, 0.4275, 0.4923], ["Y", 0.4453, 0.4206, 0.7852], ["O", 0.9403, 0.8495, 0.851], ["O", 0.8705, 0.5271, 0.6202], ["O", 0.0985, 0.3033, 0.3739], ["N", 0.1269, 0.1884, 0.2431], ["O", 0.6176, 0.4987, 0.6266], ["O", 0.796, 0.9902, 0.3564], ["Y", 0.8538, 0.3191, 0.6641], ["O", 0.9536, 0.1905, 0.8562], ["O", 0.5495, 0.317, 0.3436], ["O", 0.1979, 0.7827, 0.6196], ["O", 0.1297, 0.301, 0.4867], ["O", 0.5214, 0.6177, 0.8312], ["Y", 0.7568, 0.5576, 0.549], ["Y", 0.9319, 0.5472, 0.3245], ["O", 0.1817, 0.9715, 0.7824], ["Y", 0.6805, 0.3759, 0.4213], ["O", 0.3221, 0.2162, 0.4256], ["O", 0.7066, 0.7644, 0.7079], ["Y", 0.4961, 0.7647, 0.7204], ["O", 0.9443, 0.3136, 0.5828], ["O", 0.6486, 0.1963, 0.8071], ["Y", 0.0367, 0.7036, 0.4509], ["O", 0.7788, 0.5364, 0.2581], ["O", 0.377, 0.4234, 0.3082], ["O", 0.0089, 0.8687, 0.6698], ["O", 0.8734, 0.8776, 0.2691], ["O", 0.6085, 0.8829, 0.7986], ["O", 0.6884, 0.548, 0.7777], ["O", 0.3811, 0.7212, 0.3118], ["O", 0.5883, 0.4612, 0.481], ["Y", 0.1009, 0.9156, 0.5827], ["Y", 0.163, 0.7162, 0.7033], ["Y", 0.1165, 0.9607, 0.2603], ["N", 0.8169, 0.5931, 0.3839], ["Y", 0.083, 0.0807, 0.8261], ["O", 0.3437, 0.0556, 0.2931], ["Y", 0.1806, 0.3955, 0.7081], ["H", 0.0938, 0.1763, 0.2039], ["H", 0.7605, 0.0982, 0.2184], ["H", 0.5041, 0.6227, 0.2229], ["H", 0.2144, 0.2862, 0.2441], ["H", 0.9123, 0.1723, 0.8919], ["H", 0.3091, 0.4833, 0.9007], ["H", 0.326, 0.9158, 0.8912], ["H", 0.4016, 0.233, 0.8819]]}, "definitions": "The barrier for holes is the channel's valence edge less the insulator's, and that for electrons is the insulator's conduction edge less the channel's. By our own rule, the glass's valence edge passes over one filled level for every 20 anions, which in oxides usually puts it 0.2 to 0.7 eV under the highest, and with nitrogen can put it further. Its conduction edge passes over up to as many empty levels that are spread over fewer than ten atoms.", "notes_on_the_results": {"why_null": "Most of this design's stacks have no gap, so charge can cross their interfaces and pin the line-up. The mean barriers are left null, as are those of each stack with no gap."}, "run_times": ["r²SCAN and HSE06 on the channel in our DFT code, 2 runs (3 to 12 atoms): 22 to 28 s each on 16 vCPUs (AMD EPYC, Intel Xeon).", "melt, quench and vibrations of the glass with PET-MAD, 6 runs (102 atoms): 1,821 to 2,378 s each on 4 vCPUs (AMD EPYC).", "r²SCAN relaxation of the glass in our DFT code, 6 runs (102 atoms): 200 to 579 s each on 16 vCPUs (AMD EPYC, Intel Xeon).", "levels of the glass in our DFT code, once with HSE06 and twice with dielectric-dependent PBE0, 6 runs (102 atoms): 327 to 630 s each on 16 vCPUs (AMD EPYC, Intel Xeon).", "melt and quench of the film with PET-MAD, 16 runs (121 atoms): 1,274 to 2,051 s each on 4 vCPUs (AMD EPYC, Intel Xeon).", "relaxation of the sheet on the film with PET-MAD and D3, 16 runs (157 atoms): 256 to 675 s each on 4 vCPUs (AMD EPYC, Intel Xeon).", "r²SCAN+rVV10 relaxation of the stack in our DFT code, 16 runs (157 atoms): 77 to 221 s each on 16 vCPUs (AMD EPYC, Intel Xeon)."]}